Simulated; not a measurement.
{"molecule": "IrI(CO)2", "what": "The cross section and rate for the ionisation of dicarbonyliodoiridium by electrons, with its polarisability, in the gas", "formula": "C2IIrO2", "ligands": {"CO": "carbonyl"}, "about": "Each species is calculated as one molecule in vacuum, in its lowest form found. Molecules are chosen to fill series, and some have never been made.", "series": ["The ions of MI(CO)2, in the gas", "The ions of Ir(CO)2X, in the gas", "The ions of IrI(CO)ₙ, in the gas"], "method": {"structure": "The lowest form found of the neutral, a singlet, from starts that the learned potential OrbMol-v2 proposed. It was relaxed in ωB97X-D3(BJ), in PySCF.", "cross_section": "The binary-encounter-Bethe (BEB) model of Kim and Rudd (Phys. Rev. A 50, 3954), a formula with no fitted constant, on the binding and kinetic energies of Hartree–Fock orbitals from PySCF 2.15.1. Those are in def2-TZVP. The level with the largest share (56%) of the orbital that ωB97X-D3(BJ)'s ion lacks is moved to ωB97M-V's vertical ionisation energy, as is any that lies above that, and the others keep Hartree–Fock's energies, which are often too deep. The rates depend strongly on those levels, so they're rougher than the peak. It's the total over all the ions that a collision gives, but leaves out excitation followed by autoionisation. Orbitals of like energies are listed together. Atoms beyond Ne have that basis uncontracted, and SBKJC core potentials, after Huo and Kim (Chem. Phys. Lett. 319, 576). Ionisation from those cores is left out.", "on_G₀W₀'s_levels": "The same sum, on ωB97X-D3(BJ)'s orbitals in that basis, with their binding energies from PySCF's G₀W₀ (density-fitted, by analytic continuation), and with no level moved. Each estimates a band of the photoelectron spectrum, without spin–orbit coupling, though beyond about 20 eV a real band often breaks up into satellites. Levels that DFT puts deeper than 40 eV only keep DFT's energies, and are marked so. A level's make-up is Löwdin's, in the free atoms' orbitals.", "dipole_and_polarisability": "ωB97M-V without its VV10 term, in PySCF, with all electrons in x2c-TZVPPall and diffuse functions. The polarisability is the electronic part alone, from the dipole in small static fields."}, "checks_against_measurements": ["On 1 measured peak cross section of a transition metal's compound, BEB on Hartree–Fock's levels is off by 0.30 Å² (2.0%), but that is too few to judge. BEB on G₀W₀'s levels is off by 9.7%.", "The rates, and the cross sections away from the peak, aren't checked.", "On 23 measured first photoelectron bands of transition metals' compounds (mostly closed shells), G₀W₀ is off by a mean of 0.25 eV (2.6%) and at most 0.7 eV, which passes the limit of 5% that was set beforehand. Their deeper levels aren't checked.", "On 16 measured polarisabilities (of hydrides, halides, three metallocenes and OsO4), ωB97M-V is off by a mean of 0.31 Å³ (3.6%), which passes the limit of 6% that was set beforehand, as do its trends. It had no case like this one, so this counts as unchecked."], "vertical_ionisation_energy_eV": {"ωB97M-V": 9.18, "PBE0-D3(BJ)": 9.17, "r²SCAN-D4": 9.1, "B2GP-PLYP-D3(BJ)": 9.37, "CCSD(T)": 9.3}, "Hartree–Fock_orbitals_[binding_eV,kinetic_eV,electrons]": [[9.7, 21.6, 2], [10.4, 15.8, 2], [10.6, 32.1, 2, "moved to the ionisation energy"], [11.2, 43.1, 2], [12.1, 57.0, 2], [12.6, 47.1, 2], [13.8, 46.5, 2], [17.8, 55.3, 2], [18.4, 51.8, 4], [18.8, 49.2, 2], [19.5, 55.7, 2], [20.1, 55.6, 2], [22.8, 68.2, 2], [23.3, 52.4, 2], [24.5, 19.6, 2], [41.8, 77.5, 4], [67.9, 59.8, 6], [115.3, 45.6, 2], [311.0, 436.1, 4], [562.8, 794.4, 4]], "BEB_cross_section_Å²": {"10 eV": 0.188, "12 eV": 1.22, "15 eV": 3.26, "20 eV": 6.2, "30 eV": 10.7, "50 eV": 14.3, "70 eV": 15.0, "100 eV": 14.7, "200 eV": 11.8, "500 eV": 7.08, "1000 eV": 4.33}, "its_peak": {"eV": 74, "Å²": 15.0}, "BEB_rate_coefficient_for_Maxwellian_electrons_m³_per_s": {"kT = 2 eV": {"value": 5.9e-16, "with_the_methods'_highest_and_lowest_ionisation_energies": [5.6e-16, 6e-16]}, "kT = 3 eV": {"value": 4.2e-15, "with_the_methods'_highest_and_lowest_ionisation_energies": [4.1e-15, 4.2e-15]}, "kT = 5 eV": {"value": 2.4e-14, "with_the_methods'_highest_and_lowest_ionisation_energies": [2.4e-14, 2.4e-14]}, "kT = 10 eV": {"value": 1.1e-13, "with_the_methods'_highest_and_lowest_ionisation_energies": [1.1e-13, 1.1e-13]}}, "on_G₀W₀'s_levels": {"G₀W₀_levels_[binding_eV,kinetic_eV,electrons,make-up]": [[9.2, 46.1, 2, "72% Ir 5d, 21% Ir 6s"], [9.3, 26.8, 2, "72% I 5p"], [10.2, 17.1, 2, "86% I 5p"], [10.3, 57.2, 2, "85% Ir 5d"], [10.4, 34.2, 2, "50% I 5p, 24% Ir 5d"], [11.2, 43.3, 2, "62% Ir 5d, 26% I 5p"], [12.3, 43.1, 2, "49% Ir 5d, 31% I 5p"], [16.3, 54.8, 4, "66% O 2p, 28% C 2p"], [16.7, 51.0, 4, "53% O 2p, 32% C 2p"], [17.3, 59.6, 4, "46% O 2p"], [19.6, 65.3, 2, "32% O 2p, 28% C 2s"], [20.1, 54.4, 2, "32% C 2s, 21% O 2p"], [21.2, 13.3, 2, "83% I 5s"], [35.4, 78.7, 4, "56% O 2s"], [59.9, 60.8, 2, "100% Ir 5p", "DFT's"], [61.3, 60.2, 4, "98% Ir 5p", "DFT's"], [104.0, 46.7, 2, "96% Ir 5s", "DFT's"], [284.2, 435.4, 4, "99% C 1s", "DFT's"], [525.9, 793.7, 4, "100% O 1s", "DFT's"]], "BEB_cross_section_Å²": {"10 eV": 0.215, "12 eV": 1.55, "15 eV": 3.89, "20 eV": 7.38, "30 eV": 12.5, "50 eV": 16.4, "70 eV": 17.2, "100 eV": 16.7, "200 eV": 13.4, "500 eV": 7.94, "1000 eV": 4.84}, "its_peak": {"eV": 73, "Å²": 17.2}, "BEB_rate_coefficient_for_Maxwellian_electrons_m³_per_s": {"kT = 2 eV": 7.1e-16, "kT = 3 eV": 5e-15, "kT = 5 eV": 2.9e-14, "kT = 10 eV": 1.3e-13}, "agreement": "Its first level, at 9.25 eV, is 1% below ωB97M-V's vertical ionisation energy without its spin–orbit shift. Its peak is 14% above that on Hartree–Fock's levels, and its rate at kT = 3 eV is 20% above theirs."}, "in_ωB97M-V": {"dipole_moment_D": 0.9, "mean_polarisability_Å³": 15.6}, "atoms_in_ωB97X-D3(BJ)_Å": "Ir 0.000 0.000 0.000; I 0.656 -2.404 0.365; C -1.483 1.079 -0.033; O -2.440 1.699 -0.041; C 0.920 1.530 -0.378; O 1.546 2.453 -0.613", "run_times": ["ωB97X-D3(BJ) relaxations of a neutral species, with its vibrations, and its single points in four functionals and with spin–orbit coupling, and its ions at that structure, its Hartree–Fock orbitals and its dipole in small fields, in PySCF (6 atoms): 1,683 s on 8 vCPUs (Intel Xeon).", "a repeat of a neutral's Hartree–Fock orbitals, in PySCF (6 atoms): 13 s on 16 vCPUs (AMD EPYC).", "ωB97X-D3(BJ) single points of a neutral and its cation, with the neutral's Hartree–Fock orbitals and G0W0 levels, in PySCF (6 atoms): 176 s on 8 vCPUs (Intel Xeon)."]}